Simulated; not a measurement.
{"material": "amorphous SiO₂/largely crystalline HfO₂ with an oxide layer of 50% Dy and 50% Ge", "family": "dipole layers between amorphous silica and largely crystalline hafnia", "design": {"dopant": "Ge", "codopant": "Dy", "share": 50}, "added_cations_1e14_per_cm2": {"Dy": 3.63, "Ge": 3.63}, "method": "Learned potentials made this structure. NEP89 quenched the two films, and PET-MAD relaxed them, and then, with every mass set to 25 u, melted the middle of the stack at 5000 K, held it at 3200 K for 4.5 ps, cooled it to 1400 K in 9 ps and then to 100 K, and relaxed it. r²SCAN in our DFT code at 500 eV (PAW, Γ point, dipole correction) then relaxed it for up to 12 steps, towards 0.12 eV/Å. Atoms tagged 0 stayed where the potentials put them, and those tagged 2 moved as one body. The undoped stacks' and crystalline oxides' values were calculated beforehand in our DFT code, with the same PAW files. A threshold shift is the vacuum step of a blank, which is the same stack with a layer of HfO₂, less this stack's. The learned potential is poor for open 4f shells, so it melted Y in place of Dy, and only the DFT relaxation tells the two apart. There Dy is trivalent, with its 4f electrons held in the core, so their levels are left out of the gap.", "check_against_measurements": "This method missed its check: for six elements, differences between mean shifts were 0.32 V off, where 0.25 was allowed and predicting no change gives 0.44. That supports a large change's direction, and not its size. The other quantities are unchecked. Measured with Dy alone, in other stacks: about −0.25 V from a 1 nm cap, of which an unknown share reached the interface (Van Elshocht et al., Journal of Vacuum Science and Technology B 27, 209, 2009). No measured shift was compared for Ge.", "limits": "There is no silicon channel, gate metal or fixed charge, and the layer was put at the interface by hand. The potentials have no explicit long-range electrostatics. PET-MAD's energies favour large dipoles more than r²SCAN's do, so it probably exaggerates differences between layers. The slab's free faces can set its gap. The melt's height is fixed by an assumed volume for each oxide, which the added thickness mostly repeats.", "note": "This is one small glass. Its step scatters from glass to glass by 0.6 to 1.2 V, depending on the layer, so only the mean of many is a prediction. A state's shares are as our DFT code divides it among the atoms, and another division would give other shares.", "caution": "Some of these results are doubtful; see the notes after them.", "zero_of_the_shifts": "The blank only adds HfO₂ to HfO₂, which should shift nothing, yet its vacuum step lies 0.26 ± 0.05 V from that of the stack with no layer, for an unknown cause. So the zero of these shifts is unsure by about that much, and those from the blank were mostly more negative than the measured ones. This layer's mean shift is negative from the blank and positive from the stack with no layer, so the calculation doesn't show which way it moves a threshold.", "threshold_shift_of_all_cells_V": {"mean": -0.188, "standard_error": 0.068, "cells": 127, "mean_from_the_stack_with_no_layer": 0.074}, "r2SCAN": {"vacuum_step_hafnia_less_silica_eV": -1.685, "slab_gap_eV": 4.075, "highest_filled_state_shares": {"O": 0.95, "Si": 0.0, "Hf": 0.01, "Ge": 0.03, "Dy": 0.01}, "lowest_empty_state_shares": {"O": 0.39, "Si": 0.0, "Hf": 0.61, "Ge": 0.0, "Dy": 0.0}, "threshold_shift_V": -0.144, "largest_force_left_eV_per_angstrom": 0.068, "dopants": {"Dy": {"effective_coordination_number": 5.65, "oxygen_bond_angstrom": 2.276, "share_of_its_oxygens_on_Si": 0.33, "share_of_its_oxygens_on_Hf": 0.71}, "Ge": {"effective_coordination_number": 3.96, "oxygen_bond_angstrom": 1.764, "share_of_its_oxygens_on_Si": 0.13, "share_of_its_oxygens_on_Hf": 0.73}}, "Si_O_Si_bridges": 43, "oxygens_on_one_Si": 10, "O_O_bonds": 0}, "structure_from_the_learned_potentials": {"cell_angstrom": [10.5, 10.5, 29.0], "elements": "O O Si O O Si O O O O Si Si O Si O O Si Si Si O Si O O O Si Si O O O O Si Si O O O O Si O O O O O Si O Si Si O Si O O O O Si O O O O O O O O Si O Si Si Si O O Si O O O O O Hf O O O O O O Hf Hf Hf Hf O Hf Hf O O O O O O O Hf O Hf O O O O O O Hf O Hf Hf O O Hf O Hf O O O O O Hf Hf Hf O O Hf O O O Hf O O O Hf Hf O O Hf O O O O Hf Hf O O O Ge O Dy O Dy O O O Ge Ge O O O Dy O O Ge O O Dy O", "tags": "1001110011011110011100101001010001101000000101000011000101100111111101012112212121111221111122222121122112221122212211111111222211122122121122221111111111111111111111", "positions_angstrom": [[9.234, 8.974, 12.144], [4.109, 6.675, 7.442], [1.584, 4.051, 7.966], [0.524, 1.298, 12.669], [6.991, 5.371, 11.268], [0.942, 4.399, 11.008], [2.352, 7.379, 5.689], [8.678, 5.124, 7.583], [3.8, 1.995, 10.394], [8.303, 3.856, 9.539], [1.629, 8.667, 6.41], [7.125, 5.48, 12.879], [4.165, 8.519, 12.458], [1.639, 8.955, 9.545], [7.626, 1.834, 14.691], [1.655, 8.47, 8.036], [7.398, 9.168, 8.499], [2.849, 7.764, 11.938], [9.37, 9.627, 10.676], [3.359, 4.775, 14.446], [3.836, 0.393, 6.267], [2.869, 3.189, 7.498], [1.853, 3.998, 12.29], [0.127, 3.354, 7.802], [3.174, 4.748, 12.87], [7.943, 5.652, 6.219], [7.91, 9.407, 5.399], [0.109, 8.765, 10.049], [6.96, 10.434, 7.579], [2.609, 7.955, 10.355], [5.672, 6.67, 7.862], [6.789, 10.482, 5.958], [5.194, 10.15, 5.717], [2.229, 10.465, 9.675], [1.539, 8.369, 12.701], [5.534, 3.272, 6.624], [9.954, 1.819, 11.575], [0.074, 8.82, 5.922], [6.182, 8.06, 8.558], [6.534, 6.389, 6.531], [7.602, 4.289, 5.346], [2.514, 9.981, 6.016], [3.943, 3.288, 6.268], [4.752, 10.219, 10.506], [9.007, 8.393, 6.124], [4.888, 9.962, 12.146], [3.984, 0.674, 7.873], [2.973, 6.073, 6.436], [8.116, 2.613, 7.249], [3.692, 1.853, 5.514], [10.402, 3.174, 10.868], [1.71, 4.419, 9.566], [9.042, 3.619, 8.097], [3.614, 4.779, 5.614], [7.008, 1.477, 5.313], [5.958, 3.204, 10.101], [8.846, 6.849, 5.572], [4.389, 4.039, 12.058], [7.468, 4.011, 13.528], [8.65, 8.45, 7.723], [5.913, 5.393, 8.83], [3.73, 0.599, 9.538], [7.926, 9.493, 9.961], [7.313, 2.389, 13.196], [4.95, 2.77, 11.268], [6.838, 4.522, 9.883], [9.82, 0.657, 10.468], [5.919, 2.079, 12.425], [7.038, 2.917, 6.083], [6.338, 9.748, 12.744], [1.665, 5.462, 7.188], [3.053, 6.234, 12.261], [0.293, 5.885, 23.68], [10.206, 3.336, 14.486], [2.787, 4.275, 19.397], [7.933, 7.626, 21.671], [5.213, 0.631, 21.867], [9.095, 5.839, 20.1], [7.978, 2.374, 23.626], [4.015, 9.379, 20.1], [0.288, 2.385, 23.685], [8.143, 0.302, 15.965], [2.952, 7.618, 19.516], [10.19, 5.592, 18.444], [5.015, 9.22, 17.004], [0.286, 9.388, 23.687], [6.685, 4.126, 23.253], [7.696, 7.712, 19.56], [9.018, 9.415, 20.077], [6.604, 6.074, 19.307], [5.546, 7.522, 16.032], [3.889, 4.057, 17.773], [7.933, 4.124, 21.668], [7.977, 9.371, 23.632], [5.212, 4.131, 21.863], [1.435, 7.636, 23.258], [10.463, 0.633, 21.869], [2.891, 0.466, 19.493], [2.683, 7.642, 21.671], [4.211, 0.602, 17.967], [8.955, 0.051, 17.861], [7.933, 0.623, 21.673], [5.212, 7.634, 21.865], [1.553, 6.133, 18.996], [5.247, 2.483, 17.426], [10.46, 7.636, 21.871], [4.097, 2.381, 22.152], [6.684, 7.626, 23.256], [6.332, 3.994, 16.551], [6.388, 2.572, 19.406], [1.433, 0.636, 23.261], [7.982, 5.87, 23.626], [9.348, 2.38, 22.155], [9.13, 2.108, 19.791], [5.536, 2.379, 23.68], [2.729, 9.387, 23.631], [3.446, 2.391, 19.965], [0.964, 0.891, 18.64], [7.406, 4.305, 19.624], [10.436, 9.399, 18.553], [10.157, 7.273, 12.571], [1.581, 9.165, 19.584], [9.692, 2.238, 16.826], [7.566, 0.669, 19.257], [2.684, 4.134, 21.667], [2.734, 5.886, 23.621], [2.731, 2.389, 23.629], [9.35, 5.88, 22.154], [6.348, 9.977, 15.625], [9.305, 7.591, 18.244], [3.888, 5.849, 20.063], [9.346, 9.383, 22.158], [6.682, 0.626, 23.258], [6.609, 9.257, 18.795], [5.54, 5.879, 23.677], [4.101, 5.882, 22.149], [4.63, 2.053, 15.549], [10.462, 4.13, 21.869], [0.801, 3.724, 18.753], [8.68, 4.236, 18.137], [1.438, 4.133, 23.256], [4.096, 9.383, 22.156], [5.535, 9.379, 23.684], [2.683, 0.64, 21.674], [1.958, 1.184, 14.914], [0.347, 1.775, 14.361], [3.647, 7.97, 17.756], [4.85, 5.449, 15.808], [5.929, 6.073, 13.782], [1.396, 9.396, 14.754], [6.947, 1.275, 17.408], [8.428, 8.605, 15.671], [3.916, 0.529, 13.004], [9.776, 7.572, 16.049], [3.723, 0.87, 14.723], [3.566, 9.762, 15.5], [0.144, 7.49, 14.504], [8.336, 6.538, 13.223], [6.684, 8.205, 14.23], [9.767, 5.849, 16.427], [8.484, 1.959, 12.207], [10.321, 2.256, 18.432], [0.198, 5.807, 11.361], [0.568, 8.644, 16.742], [8.535, 3.828, 15.846], [10.042, 0.27, 14.954]]}, "structure_after_r2SCAN": {"cell_angstrom": [10.5, 10.5, 29.0], "elements": "O O Si O O Si O O O O Si Si O Si O O Si Si Si O Si O O O Si Si O O O O Si Si O O O O Si O O O O O Si O Si Si O Si O O O O Si O O O O O O O O Si O Si Si Si O O Si O O O O O Hf O O O O O O Hf Hf Hf Hf O Hf Hf O O O O O O O Hf O Hf O O O O O O Hf O Hf Hf O O Hf O Hf O O O O O Hf Hf Hf O O Hf O O O Hf O O O Hf Hf O O Hf O O O O Hf Hf O O O Ge O Dy O Dy O O O Ge Ge O O O Dy O O Ge O O Dy O", "tags": "1001110011011110011100101001010001101000000101000011000101100111111101012112212121111221111122222121122112221122212211111111222211122122121122221111111111111111111111", "positions_angstrom": [[9.255, 8.949, 12.135], [4.109, 6.675, 7.442], [1.584, 4.051, 7.966], [0.581, 1.159, 12.528], [6.877, 5.262, 11.238], [0.942, 4.299, 10.963], [2.352, 7.379, 5.689], [8.678, 5.124, 7.583], [3.749, 1.877, 10.37], [8.266, 3.82, 9.529], [1.629, 8.667, 6.41], [7.124, 5.282, 12.826], [4.269, 8.323, 12.336], [1.652, 8.838, 9.566], [7.537, 1.592, 14.5], [1.655, 8.47, 8.036], [7.398, 9.168, 8.499], [2.905, 7.591, 11.884], [9.399, 9.548, 10.645], [3.283, 4.671, 14.445], [3.836, 0.393, 6.267], [2.869, 3.189, 7.498], [1.808, 3.907, 12.271], [0.127, 3.354, 7.802], [3.154, 4.599, 12.867], [7.943, 5.652, 6.219], [7.91, 9.407, 5.399], [0.128, 8.588, 10.109], [6.96, 10.434, 7.579], [2.633, 7.8, 10.308], [5.672, 6.67, 7.862], [6.789, 10.482, 5.958], [5.194, 10.15, 5.717], [2.238, 10.343, 9.718], [1.591, 8.18, 12.656], [5.534, 3.272, 6.624], [10.017, 1.68, 11.437], [0.074, 8.82, 5.922], [6.182, 8.06, 8.558], [6.534, 6.389, 6.531], [7.602, 4.289, 5.346], [2.514, 9.981, 6.016], [3.943, 3.288, 6.268], [4.794, 10.1, 10.384], [9.007, 8.393, 6.124], [4.943, 9.799, 12.006], [3.984, 0.674, 7.873], [2.973, 6.073, 6.436], [8.116, 2.613, 7.249], [3.692, 1.853, 5.514], [10.411, 3.071, 10.772], [1.759, 4.368, 9.561], [9.042, 3.619, 8.097], [3.614, 4.779, 5.614], [7.008, 1.477, 5.313], [5.856, 3.16, 9.997], [8.846, 6.849, 5.572], [4.365, 3.809, 12.134], [7.539, 3.78, 13.35], [8.65, 8.45, 7.723], [5.913, 5.393, 8.83], [3.718, 0.499, 9.508], [7.94, 9.449, 9.963], [7.328, 2.159, 12.998], [4.919, 2.648, 11.191], [6.781, 4.454, 9.838], [9.921, 0.535, 10.307], [5.951, 1.872, 12.217], [7.038, 2.917, 6.083], [6.387, 9.601, 12.614], [1.665, 5.462, 7.188], [3.138, 6.064, 12.192], [-0.057, 5.498, 23.404], [10.202, 3.042, 14.472], [2.504, 3.9, 19.131], [7.583, 7.239, 21.395], [4.863, 0.244, 21.59], [8.781, 5.476, 19.823], [7.628, 1.988, 23.35], [3.737, 9.0, 19.819], [-0.062, 1.998, 23.409], [8.031, 0.031, 15.756], [2.71, 7.243, 19.199], [9.935, 5.257, 18.19], [4.915, 8.888, 16.846], [-0.064, 9.001, 23.41], [6.336, 3.739, 22.977], [7.41, 7.309, 19.284], [8.71, 9.013, 19.833], [6.32, 5.683, 18.974], [5.598, 7.237, 15.985], [3.667, 3.711, 17.564], [7.583, 3.737, 21.392], [7.628, 8.984, 23.356], [4.862, 3.744, 21.587], [1.085, 7.249, 22.981], [10.113, 0.246, 21.593], [2.612, 0.099, 19.219], [2.333, 7.255, 21.394], [3.963, 0.261, 17.739], [8.697, -0.341, 17.658], [7.583, 0.236, 21.397], [4.862, 7.247, 21.589], [1.305, 5.762, 18.693], [5.034, 2.134, 17.25], [10.111, 7.249, 21.594], [3.747, 1.995, 21.876], [6.334, 7.24, 22.98], [6.189, 3.685, 16.562], [6.127, 2.182, 19.232], [1.083, 0.249, 22.984], [7.632, 5.483, 23.35], [8.999, 1.993, 21.878], [8.86, 1.735, 19.562], [5.186, 1.992, 23.404], [2.379, 9.0, 23.354], [3.157, 2.017, 19.71], [0.678, 0.521, 18.4], [7.145, 3.923, 19.291], [10.154, 9.016, 18.354], [10.12, 7.178, 12.405], [1.339, 8.787, 19.306], [9.345, 1.798, 16.618], [7.295, 0.297, 19.042], [2.334, 3.747, 21.391], [2.384, 5.499, 23.345], [2.381, 2.002, 23.353], [9.001, 5.493, 21.878], [6.211, 9.692, 15.458], [9.026, 7.226, 18.006], [3.596, 5.476, 19.799], [8.997, 8.996, 21.882], [6.332, 0.239, 22.981], [6.334, 8.897, 18.576], [5.19, 5.493, 23.401], [3.751, 5.496, 21.872], [4.545, 1.756, 15.355], [10.113, 3.744, 21.593], [0.542, 3.348, 18.475], [8.529, 3.83, 17.901], [1.088, 3.746, 22.979], [3.746, 8.996, 21.88], [5.186, 8.992, 23.408], [2.334, 0.253, 21.398], [1.913, 0.864, 14.817], [0.322, 1.487, 14.237], [3.487, 7.544, 17.456], [4.75, 5.234, 15.873], [5.954, 5.766, 13.813], [1.332, 9.089, 14.714], [6.721, 0.925, 17.213], [8.338, 8.349, 15.386], [3.92, 0.322, 12.836], [9.616, 7.244, 15.778], [3.663, 0.547, 14.547], [3.505, 9.416, 15.278], [0.118, 7.164, 14.328], [8.301, 6.405, 13.069], [6.557, 7.962, 14.055], [9.509, 5.533, 16.18], [8.533, 1.727, 12.058], [10.039, 1.894, 18.199], [0.165, 5.696, 11.246], [0.376, 8.26, 16.591], [8.38, 3.508, 15.635], [9.992, -0.018, 14.777]]}, "notes_on_the_results": {"known_limit": "Where our DFT code holds a lanthanide's 4f shell in the core, it uses pslibrary's PAW files with an added f projector. That projector was set by agreement with VASP, so a repeat in VASP isn't wholly independent. "}, "run_times": ["melt and quench of 2 cells with the learned potential PET-MAD, 64 runs (166 atoms): 1,964 to 5,375 s each on 4 vCPUs (AMD EPYC, Intel Xeon).", "r²SCAN relaxation in our DFT code, 128 runs (166 atoms): 105 to 1,311 s each on 16 vCPUs (AMD EPYC, Intel Xeon).", "HSE06 single point in our DFT code, 4 runs (166 atoms): 472 to 553 s each on 16 vCPUs (AMD EPYC)."]}